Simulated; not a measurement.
{"material": "amorphous Si₀.₉Al₀.₁O₁.₆₇N₀.₁₉ on InP", "family": "amorphous insulators on silicon, germanium and other cubic channels", "design": {"channel": "InP", "host": "Si", "guest": "Al", "share": 0.1, "nitrogen": 0.1}, "what": "one cell of amorphous Si₀.₉Al₀.₁O₁.₆₇N₀.₁₉", "formula": "Al4N8O68Si37", "method": "Quenched from the melt with the learned potential PET-MAD, which also gave the vibrations, and relaxed with its cell in r²SCAN (our DFT code). The gap with vibrations is from one snapshot, so its difference from the gap at rest is noisy. A gap is at Γ. It passes over one filled level for every 20 anions, and up to as many empty ones that are spread over fewer than ten atoms. The optical permittivity is from r²SCAN in VASP.", "check_against_measurements": {"summary": "This method failed its check, against internal photoemission from one group on 12 channels and photoemission from seven groups on silicon. Between channels, a change in the insulator's conduction edge over the channel's valence edge was 0.68 eV off (root mean square), where 0.5 was allowed and predicting no change gives 0.70. A change of insulator was 0.69 eV off for electrons, against 0.64, and 0.87 for holes, against 0.92. Without silica, both were about twice as far off as predicting no change. Against internal photoemission, the conduction edges of insulators other than silica lay 0.5 eV too low on silicon, on average, and 0.5 eV too high on germanium. Barriers for holes were 0.7 eV too high on average, and Al₂O₃'s and HfO₂'s on silicon 0.9 to 2.3 eV too high. Nine of the alloy channels weren't compared, SiGe among them. The channel's gap, which the barrier for electrons subtracts, is unchecked, as are the density, the permittivity and the bonds.", "properties": {}}, "caveats": ["By our own rule, a cell is partly crystallised if its cations' strongest Bragg peak is over half a perfect crystal's. Glassy ones have 0.15 to 0.4 of it, and some lie between.", "The hybrid's gaps of these glasses can miss those of real films by about 2 eV either way. Silica's is 9.9 eV against a measured 8.9 (Afanas'ev and Stesmans, 2000)."], "quench_ps": 14.1, "partly_crystallised": false, "density_g_cm3": 2.354, "optical_permittivity_zz": 2.302, "gap_ev": {"r2scan": 4.94, "hse06": 6.06, "dielectric_dependent_pbe0": 8.685, "dielectric_dependent_pbe0_with_vibrations": 8.077}, "cations": {"Al": {"anions_around": 4.0, "median_bond_angstrom": 1.752}, "Si": {"anions_around": 3.946, "median_bond_angstrom": 1.623}}, "largest_force_left_ev_angstrom": 0.053, "structure_from_learned_potential": {"lattice_angstrom": [[11.842, 0.0, 0.0], [0.0, 11.842, 0.0], [0.0, 0.0, 11.842]], "sites_fractional": [["O", 0.1002, 0.8724, 0.6359], ["O", 0.9015, 0.1788, 0.8368], ["O", 0.4839, 0.8113, 0.5044], ["O", 0.396, 0.4958, 0.7828], ["Si", 0.1284, 0.6236, 0.9059], ["Si", 0.94, 0.0397, 0.5052], ["Si", 0.6621, 0.6774, 0.9255], ["Si", 0.488, 0.4152, 0.5346], ["O", 0.2112, 0.4276, 0.3503], ["O", 0.8937, 0.7512, 0.6516], ["O", 0.7595, 0.2379, 0.1966], ["Si", 0.3187, 0.268, 0.6366], ["O", 0.4428, 0.8979, 0.7058], ["O", 0.9766, 0.8673, 0.2098], ["Si", 0.8441, 0.7867, 0.5298], ["Si", 0.798, 0.8982, 0.8978], ["Si", 0.5041, 0.5103, 0.8608], ["O", 0.0877, 0.6613, 0.5597], ["O", 0.0857, 0.6093, 0.3397], ["Si", 0.0005, 0.465, 0.0572], ["O", 0.8795, 0.1105, 0.4055], ["Si", 0.2917, 0.3314, 0.3985], ["O", 0.4305, 0.8317, 0.9245], ["Si", 0.4712, 0.4223, 0.1026], ["O", 0.3318, 0.1313, 0.6483], ["O", 0.3244, 0.7197, 0.6264], ["Si", 0.213, 0.5618, 0.3285], ["O", 0.4209, 0.3766, 0.4186], ["O", 0.3771, 0.3232, 0.1218], ["O", 0.6581, 0.2147, 0.4036], ["O", 0.6982, 0.9851, 0.9307], ["O", 0.5946, 0.7286, 0.034], ["O", 0.8896, 0.8892, 0.0003], ["Si", 0.6875, 0.3551, 0.4131], ["O", 0.1821, 0.5113, 0.8467], ["O", 0.8774, 0.9203, 0.5081], ["N", 0.9915, 0.331, 0.9904], ["O", 0.4879, 0.0349, 0.8914], ["O", 0.5914, 0.359, 0.0993], ["Si", 0.1039, 0.8701, 0.2612], ["Si", 0.6352, 0.923, 0.2173], ["Si", 0.5505, 0.1305, 0.3615], ["O", 0.4959, 0.1881, 0.2513], ["Si", 0.2615, 0.7017, 0.1225], ["N", 0.1143, 0.8292, 0.3998], ["O", 0.0863, 0.7125, 0.8138], ["O", 0.4518, 0.5423, 0.5651], ["O", 0.7661, 0.9133, 0.1789], ["Si", 0.7314, 0.4324, 0.9016], ["O", 0.8632, 0.958, 0.7937], ["Si", 0.884, 0.2965, 0.9037], ["Si", 0.4869, 0.8107, 0.0497], ["Si", 0.5845, 0.0267, 0.9919], ["O", 0.5621, 0.6338, 0.8414], ["N", 0.8834, 0.4787, 0.1438], ["O", 0.0776, 0.0329, 0.4849], ["O", 0.3878, 0.7557, 0.1233], ["O", 0.7404, 0.7765, 0.8714], ["Si", 0.1452, 0.9155, 0.5158], ["Al", 0.0392, 0.742, 0.6751], ["N", 0.4664, 0.0893, 0.4594], ["Si", 0.0481, 0.6997, 0.4363], ["O", 0.7133, 0.77, 0.5088], ["Si", 0.7909, 0.5828, 0.1101], ["O", 0.0661, 0.0402, 0.8136], ["O", 0.2461, 0.5116, 0.6282], ["O", 0.9771, 0.2634, 0.2213], ["O", 0.6491, 0.0453, 0.297], ["Si", 0.3721, 0.2113, 0.1999], ["O", 0.6897, 0.5889, 0.1994], ["N", 0.2919, 0.9354, 0.5354], ["O", 0.1703, 0.9821, 0.0144], ["Si", 0.6798, 0.2585, 0.0809], ["Si", 0.2671, 0.463, 0.7543], ["O", 0.2548, 0.3248, 0.7432], ["O", 0.6272, 0.4157, 0.3104], ["Al", 0.7715, 0.1451, 0.3194], ["O", 0.1358, 0.1789, 0.0919], ["O", 0.6097, 0.1459, 0.0504], ["N", 0.7576, 0.3072, 0.9746], ["O", 0.2595, 0.5926, 0.2039], ["O", 0.1083, 0.415, 0.1319], ["Si", 0.5875, 0.5428, 0.2757], ["Si", 0.8715, 0.8405, 0.1285], ["Si", 0.1668, 0.9935, 0.8822], ["Al", 0.8663, 0.3579, 0.242], ["Si", 0.0568, 0.2857, 0.1142], ["Si", 0.4161, 0.9322, 0.8346], ["O", 0.6091, 0.4241, 0.8378], ["O", 0.9128, 0.7169, 0.4297], ["O", 0.8471, 0.7082, 0.1149], ["Si", 0.3648, 0.0551, 0.5397], ["Si", 0.9355, 0.0691, 0.7642], ["O", 0.4526, 0.489, 0.986], ["O", 0.2814, 0.9687, 0.8238], ["Si", 0.1958, 0.0629, 0.1267], ["O", 0.2877, 0.2309, 0.3056], ["N", 0.7367, 0.5612, 0.9728], ["O", 0.3281, 0.098, 0.1346], ["O", 0.2489, 0.282, 0.5188], ["O", 0.9313, 0.0975, 0.6325], ["Al", 0.5943, 0.7554, 0.4273], ["O", 0.4426, 0.3247, 0.6278], ["O", 0.82, 0.3554, 0.3845], ["O", 0.0243, 0.5765, 0.984], ["O", 0.4756, 0.5164, 0.2], ["Si", 0.3883, 0.8354, 0.5915], ["O", 0.5916, 0.8295, 0.2985], ["O", 0.2217, 0.6761, 0.9936], ["Si", 0.326, 0.6, 0.5593], ["O", 0.1778, 0.7934, 0.1767], ["O", 0.1511, 0.9991, 0.2367], ["O", 0.6244, 0.397, 0.5265], ["O", 0.8459, 0.4065, 0.8241], ["O", 0.5656, 0.6186, 0.3818], ["O", 0.292, 0.6151, 0.428], ["N", 0.5464, 0.9358, 0.0997]]}, "structure_after_r2scan": {"lattice_angstrom": [[11.884, -0.15, -0.286], [-0.15, 11.958, -0.065], [-0.286, -0.065, 11.657]], "sites_fractional": [["O", 0.1106, 0.8692, 0.6407], ["O", 0.8919, 0.1798, 0.8336], ["O", 0.4866, 0.8096, 0.5092], ["O", 0.3899, 0.4965, 0.7779], ["Si", 0.1296, 0.6154, 0.9048], ["Si", 0.9437, 0.0373, 0.5029], ["Si", 0.6599, 0.6776, 0.925], ["Si", 0.4896, 0.417, 0.5369], ["O", 0.2084, 0.4304, 0.3538], ["O", 0.9009, 0.7534, 0.6493], ["O", 0.7614, 0.2452, 0.1998], ["Si", 0.3204, 0.2667, 0.6327], ["O", 0.4417, 0.9019, 0.7088], ["O", 0.9833, 0.8668, 0.2084], ["Si", 0.8486, 0.7855, 0.5248], ["Si", 0.791, 0.9003, 0.8969], ["Si", 0.5031, 0.51, 0.8539], ["O", 0.0873, 0.6599, 0.5585], ["O", 0.0843, 0.609, 0.3349], ["Si", 0.0005, 0.4624, 0.0612], ["O", 0.8832, 0.1106, 0.4033], ["Si", 0.2904, 0.3338, 0.3935], ["O", 0.4249, 0.8311, 0.925], ["Si", 0.4737, 0.4199, 0.0968], ["O", 0.3365, 0.1322, 0.6453], ["O", 0.33, 0.7179, 0.6302], ["Si", 0.2107, 0.5625, 0.3283], ["O", 0.4205, 0.3793, 0.4165], ["O", 0.3785, 0.3214, 0.1107], ["O", 0.6613, 0.2188, 0.407], ["O", 0.692, 0.984, 0.9275], ["O", 0.5942, 0.7284, 0.0331], ["O", 0.8821, 0.8939, 0.0049], ["Si", 0.6887, 0.3591, 0.4193], ["O", 0.1779, 0.5062, 0.8389], ["O", 0.8828, 0.9169, 0.499], ["N", 0.9845, 0.3282, 0.996], ["O", 0.4819, 0.0366, 0.896], ["O", 0.5918, 0.3573, 0.0978], ["Si", 0.1118, 0.867, 0.2609], ["Si", 0.6392, 0.9246, 0.2229], ["Si", 0.5521, 0.1316, 0.3623], ["O", 0.4938, 0.1901, 0.2519], ["Si", 0.2662, 0.7004, 0.1255], ["N", 0.1165, 0.8265, 0.401], ["O", 0.0882, 0.7072, 0.8155], ["O", 0.4546, 0.5427, 0.5682], ["O", 0.7695, 0.9121, 0.1897], ["Si", 0.728, 0.4338, 0.8977], ["O", 0.8552, 0.9601, 0.7936], ["Si", 0.876, 0.2964, 0.9027], ["Si", 0.4882, 0.8086, 0.0506], ["Si", 0.5846, 0.0253, 0.9939], ["O", 0.5589, 0.6336, 0.8357], ["N", 0.8875, 0.4826, 0.1478], ["O", 0.081, 0.0302, 0.4912], ["O", 0.3937, 0.7532, 0.1275], ["O", 0.7354, 0.777, 0.8699], ["Si", 0.1491, 0.914, 0.5192], ["Al", 0.045, 0.7402, 0.6748], ["N", 0.4714, 0.0885, 0.4605], ["Si", 0.0477, 0.6984, 0.4326], ["O", 0.7169, 0.7684, 0.5089], ["Si", 0.7929, 0.583, 0.1133], ["O", 0.0602, 0.0446, 0.8126], ["O", 0.2439, 0.5093, 0.6187], ["O", 0.9769, 0.2709, 0.232], ["O", 0.6504, 0.0503, 0.298], ["Si", 0.3713, 0.2146, 0.1937], ["O", 0.6944, 0.5845, 0.203], ["N", 0.2967, 0.9333, 0.5329], ["O", 0.1623, 0.9828, 0.0129], ["Si", 0.6799, 0.2609, 0.08], ["Si", 0.2612, 0.4599, 0.747], ["O", 0.2529, 0.3227, 0.7354], ["O", 0.6251, 0.4172, 0.3148], ["Al", 0.7718, 0.1536, 0.3227], ["O", 0.122, 0.1736, 0.1031], ["O", 0.6152, 0.1431, 0.0547], ["N", 0.7513, 0.3087, 0.9705], ["O", 0.2602, 0.5923, 0.2059], ["O", 0.1095, 0.413, 0.1376], ["Si", 0.5901, 0.5427, 0.2762], ["Si", 0.8697, 0.8422, 0.1328], ["Si", 0.1613, 0.9917, 0.8786], ["Al", 0.8699, 0.3651, 0.2505], ["Si", 0.0528, 0.2846, 0.1227], ["Si", 0.4097, 0.9327, 0.8371], ["O", 0.6056, 0.4265, 0.8272], ["O", 0.9123, 0.7147, 0.4238], ["O", 0.8444, 0.7106, 0.1173], ["Si", 0.3707, 0.0537, 0.5391], ["Si", 0.9281, 0.0704, 0.7641], ["O", 0.4579, 0.4868, 0.9798], ["O", 0.2756, 0.968, 0.8251], ["Si", 0.1913, 0.0628, 0.1283], ["O", 0.2857, 0.2384, 0.2939], ["N", 0.7341, 0.5618, 0.9726], ["O", 0.3227, 0.1022, 0.1266], ["O", 0.2507, 0.2771, 0.5104], ["O", 0.9272, 0.095, 0.63], ["Al", 0.5924, 0.7565, 0.4298], ["O", 0.4436, 0.3269, 0.6287], ["O", 0.8204, 0.3623, 0.3925], ["O", 0.0276, 0.5679, 0.9822], ["O", 0.4775, 0.5142, 0.1956], ["Si", 0.3904, 0.8337, 0.5917], ["O", 0.5921, 0.8343, 0.3036], ["O", 0.2265, 0.6684, 0.9943], ["Si", 0.3296, 0.599, 0.5611], ["O", 0.1837, 0.7913, 0.1768], ["O", 0.1619, 0.9949, 0.2407], ["O", 0.6257, 0.3992, 0.5323], ["O", 0.8407, 0.4071, 0.8236], ["O", 0.5666, 0.6204, 0.3806], ["O", 0.2934, 0.62, 0.4284], ["N", 0.5499, 0.9343, 0.101]]}, "run_times": ["r²SCAN and HSE06 on the channel's crystal in our DFT code (8 atoms): 28 s on 16 vCPUs (AMD EPYC).", "melt, quench and vibrations of the glass with PET-MAD, 6 runs (117 atoms): 2,857 to 3,039 s each on 4 vCPUs (AMD EPYC).", "r²SCAN relaxation of the glass in our DFT code, 6 runs (117 atoms): 100 to 266 s each on 16 vCPUs (AMD EPYC, Intel Xeon).", "levels of the glass in our DFT code, once with HSE06 and twice with dielectric-dependent PBE0, 6 runs (117 atoms): 205 to 927 s each on 16 vCPUs (AMD EPYC, Intel Xeon).", "melt and quench of the insulator on the channel with PET-MAD, 10 runs (265 atoms): 880 to 2,311 s each on 16 vCPUs (AMD EPYC, Intel Xeon).", "r²SCAN relaxation of the stack in our DFT code, 10 runs (265 atoms): 203 to 427 s each on 16 vCPUs (AMD EPYC, Intel Xeon)."]}